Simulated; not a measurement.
{"step": "CHNH2* → CNH2* + H*", "face": "D0₂₃-ZrAl₃(110)", "about": "Part of a network of reactions for the thermal atomic layer deposition of ZrAl3 on itself. The slab was cut from the crystal at rev-vdW-DF2's lattice (a = 4.007, c = 17.296 Å), and is 8.6 Å thick, with its lowest 57% of atoms held and Al outermost. In rev-vdW-DF2 it had the lowest surface energy of 26 endings of 5 low-index faces that aren't polar, each in its smallest cell, at chemical potentials midway between those of the film's equilibria with its two neighbouring solids. In rev-vdW-DF2's tests of this slab with Cl, CO and an adatom, a finer k-mesh than the energies' moved an energy of adsorption by up to 0.03 eV (1.9%), a wider cell (where the site was the same) by 0.01 eV (0.7%), and more held layers by 0.05 eV (3.6%), where the percentages are of those energies' mean size. The film is taken to be this form of the crystal, though it may grow in another, or be amorphous.", "method": "Plane-wave PAW DFT in our DFT code. rev-vdW-DF2 made the structures and vibrations, from starts that learned potentials proposed, and r²SCAN+rVV10, optB88-vdW and RPBE are single points on those structures. optB88-vdW is close kin to rev-vdW-DF2, so their agreement shows little, and RPBE has no dispersion, so it binds large fragments too weakly. A star marks what is adsorbed. Each fragment is alone in its cell on a clean face, where a film that grows is crowded and rough. Energies are electronic, with no zero-point energy unless they say so. The slab is Al66Zr18, with its lowest 48 atoms held, in a cell of 1.47 nm² by 25 Å, with a dipole correction. Its k-mesh is 2×2 shifted for structures and 3×3 shifted for energies, which are extrapolated from a Gaussian smearing of 0.2 eV. Each energy had a search for lower electronic states. rev-vdW-DF2's also tested for a magnet, and the other methods have spin only where it found one. Wavenumbers are with the slab held still, so by the reduced mass the stretch of a bond to one of its atoms is too low, by up to about half where that atom is much the lighter. Reactants and products are each at their lowest found, and apart, from runs that aren't among those timed here. Atoms count as bonded within 1.22 times the sum of their covalent radii plus 0.1 Å, and hollows of different stacking aren't told apart.", "search": "The learned potential PET-MAD began 18 scans and 40 guesses with the bonds half made, and refined the lowest, which it also tried at 24 other places. Another learned potential climbed from 32 copies of the lowest tops. DFT tried 2 of the lowest paths, and a lower one may exist. Moves between sites and conformers are taken to be faster than the step. One calculator jumped between all these structures, which is the likely cause of any warning on its trajectory's energy.", "known_errors": ["Against 15 barriers of small molecules on Ru, Rh, Ir and NiAl, derived from measurements (three are those of functionals that match molecular beams, one of them RPBE), the mean absolute error was 0.41 eV (46% of the mean size) in rev-vdW-DF2, 0.50 (55%) in r²SCAN+rVV10, 0.35 (39%) in optB88-vdW and 0.16 (18%) in RPBE. On average rev-vdW-DF2 put the 7 from the gas 0.56 eV (77%) too low, the 5 splittings on the surface 0.29 eV (31%) too low and the 3 recombinations 0.28 eV (22%) too high. In rev-vdW-DF2, 29 differences between them of over 0.2 eV (0.87 on average) were 58% off, and 86% had the right sign. So rev-vdW-DF2 missed our pass mark (0.2 eV and 25%, with differences under 50% off and 85% right in sign). RPBE met it. Trends between faces are barely tested. No measured case had a halogen, a precursor or a large ligand, or was on Mo or a silicide.", "A random 162 steps were searched again on PET-MAD alone, about three times as hard and from another seed. In rev-vdW-DF2 its top was over 0.1 eV lower (about 14% of a typical barrier) in 24, and that much higher in 11. Only 10 of the lower ones were converged saddles that lead to the products, and those were at most 0.5 eV lower.", "As a test of the program alone, VASP made r²SCAN+rVV10 single points on the same structures for 1099 steps of smaller fragments without spin. Its barriers differed from our DFT code's by a mean 0.004 eV (0.6% of their mean size), and by at most 0.03."], "outcome": "The top is a saddle that was converged on DFT's forces, with a negative curvature along its mode. DFT relaxations from its two sides gave the structures before and after it. Those could stop at 0.05 eV/Å, so either may be a shelf and no true minimum.", "top_above_the_reactants_eV": {"rev-vdW-DF2": 0.87, "r²SCAN+rVV10": 0.97, "optB88-vdW": 0.92, "RPBE": 0.97, "range": "0.10 eV, 11% of their mean size (0.10 eV without RPBE)"}, "reaction_energy_eV": {"rev-vdW-DF2": 0.19, "r²SCAN+rVV10": 0.23, "optB88-vdW": 0.16, "RPBE": 0.05, "range": "0.18 eV, 114% of their mean size (0.07 eV without RPBE)", "signs": "agree"}, "rates": {"about": "By transition-state theory, at kT/h over the highest in free energy of the top and the two sides, with no tunnelling, diffusion or count of equivalent paths. Where two fragments meet, a constant is per site, and is to be multiplied by both coverages. The adsorbate's atoms vibrate harmonically on a rigid slab, with imaginary modes and those under 50 cm⁻¹ raised to that, which understates the entropy of what is loosely bound.", "°C": [200, 300, 400], "forward": {"rev-vdW-DF2_zero_point_change_to_the_top_eV": -0.18, "rev-vdW-DF2_prefactor_over_the_top_at_300_°C_per_s": "7.5e+12", "log10_rate_constant_per_s": {"rev-vdW-DF2": [5.4, 6.7, 7.7], "r²SCAN+rVV10": [4.4, 5.9, 7.0], "optB88-vdW": [4.9, 6.3, 7.4], "RPBE": [4.4, 5.9, 7.0], "range": [1.0, 0.8, 0.7], "range_without_RPBE": [1.0, 0.8, 0.7]}}, "backward": {"rev-vdW-DF2_zero_point_change_to_the_top_eV": -0.04, "rev-vdW-DF2_prefactor_over_the_top_at_300_°C_per_s": "2.2e+12", "log10_rate_constant_per_s": {"rev-vdW-DF2": [5.5, 6.7, 7.6], "r²SCAN+rVV10": [5.0, 6.3, 7.2], "optB88-vdW": [4.7, 6.1, 7.0], "RPBE": [3.0, 4.7, 5.8], "range": [2.5, 2.0, 1.8], "range_without_RPBE": [0.8, 0.6, 0.6]}}}, "in_rev-vdW-DF2": {"apart": {"CHNH2*": "C to 2 Al and 1 Zr; N to 1 Al", "CNH2*": "C to 2 Al", "H*": "H to 2 Al"}, "along_the_path": {"before": {"eV_against_the_top_on_the_structures_mesh": -0.78, "parting_C1–H2_Å": 1.1, "bonded": "C to 2 Al and 1 Zr; N to 1 Al"}, "top": {"eV_against_the_top_on_the_structures_mesh": 0.0, "parting_C1–H2_Å": 1.73, "bonded": "C to 2 Al and 1 Zr; H to 1 Al and 1 Zr; N to 1 Al"}, "after": {"eV_against_the_top_on_the_structures_mesh": -0.15, "parting_C1–H2_Å": 2.38, "bonded": "C to 2 Al and 1 Zr; H to 1 Al and 1 Zr; N to 1 Al"}}, "at_the_top": {"bonds_to_the_slab_Å": {"C1–Al(s)": [1.93, 2.11], "C1–Zr(s)": [2.25], "H2–Al(s)": [1.98], "H2–Zr(s)": [1.98], "N3–Al(s)": [2.09]}, "own_bonds_Å": {"C1–N3": 1.44, "N3–H4": 1.02, "N3–H5": 1.03}, "bader_charge_e": -2.0, "bader_charges_e": {"C1": -1.08, "H2": -0.47, "N3": -1.2, "H4": 0.38, "H5": 0.37}, "work_function_eV": {"clean": 4.21, "with_it": 3.83}, "d_band_centre_of_the_bonded_atoms_when_clean_eV": 1.24, "largest_move_of_a_slab_atom_Å": 0.29, "wavenumbers_cm-1": "841i 183 233 341 442 460 524 610 805 1083 1116 1345 1544 3238 3377", "structure_Å": "C1 0.00 0.00 0.48; H2 0.91 -1.48 0.50; N3 0.54 0.80 1.55; H4 -0.05 0.95 2.38; H5 1.51 0.58 1.80; Zr(s) 1.01 -0.80 -1.36; Al(s) -1.78 -0.36 -0.16; Al(s) 0.55 1.92 -0.22; Al(s) 1.51 -3.30 0.02"}}, "run_times": ["a search for a fragment's poses with the learned potential PET-MAD (89 atoms): 399 s on 16 vCPUs (Intel Xeon).", "a search for a step's saddles with the learned potential PET-MAD (89 atoms): 686 s on 16 vCPUs (Intel Xeon).", "rev-vdW-DF2 search for a saddle and its ends in our DFT code, with the learned potential PET-MAD choosing the steps (89 atoms): 351 s on 16 vCPUs (AMD EPYC).", "rev-vdW-DF2 relaxation of a slab in our DFT code (84 atoms): 34 s on 16 vCPUs (Intel Xeon).", "rev-vdW-DF2 single point on a slab in our DFT code, with a search for lower electronic states, 3 runs (84 to 89 atoms): 63 to 272 s each on 16 vCPUs (AMD EPYC, Intel Xeon).", "r²SCAN+rVV10 single point on a slab in our DFT code, with a search for lower electronic states, 2 runs (84 to 89 atoms): 99 to 172 s each on 16 vCPUs (AMD EPYC, Intel Xeon).", "optB88-vdW single point on a slab in our DFT code, with a search for lower electronic states, 2 runs (84 to 89 atoms): 40 to 56 s each on 16 vCPUs (AMD EPYC).", "RPBE single point on a slab in our DFT code, with a search for lower electronic states, 2 runs (84 to 89 atoms): 31 to 59 s each on 16 vCPUs (AMD EPYC, Intel Xeon).", "searches for saddles and their ends with a learned potential, and not DFT (89 atoms): 41 s on one shared H100.", "rev-vdW-DF2 force constants of an adsorbate by finite differences in our DFT code (89 atoms): 485 s on 16 vCPUs (Intel Xeon)."]}